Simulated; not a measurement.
{"material": "ZnTe/In₀.₃₇₅Al₀.₆₂₅P₀.₂₅Sb₀.₇₅ on GaSb(110)", "family": "junctions between semiconductors of different families", "design": {"substrate": "GaSb", "face": "110", "first": "ZnTe", "second": "In0.375Al0.625P0.25Sb0.75"}, "junction": "ZnTe/In₀.₃₇₅Al₀.₆₂₅P₀.₂₅Sb₀.₇₅ on GaSb(110)", "substrate": "GaSb", "face": "110", "method": "VASP. Each layer is strained to the substrate's lattice and relaxed in r²SCAN+rVV10. Its band edges are HSE06's, plus the shift that spin–orbit coupling gives the valence edge in r²SCAN. A superlattice of the two, relaxed in r²SCAN, lines them up. An alloy's conduction edge is the centre of its lowest unfolded valley. Its valence edge comes from the centre of its cell's three top levels, split again by the standard three-band formula, with its parents' calculated splitting under this strain and the cell's own strength of spin–orbit coupling.", "check_against_measurements": {"summary": "Against 14 measured junctions between families, the barrier for holes missed by 0.38 eV on average and by up to 0.75. Ten have germanium or its tin alloy as one side, six of them from one laboratory, and all ten steps came out too large in size. Only two join a III–V to a II–VI, and both came out about 0.2 eV too small. The other two, with silicon and copper chloride, came out 0.6 eV too small, and silicon-rich layers were left out of these rules after that was seen. Ten were measured on (001), where the offset depends on the interface's make-up, and all were calculated on (110). Barriers for electrons missed by 0.34 on average, their changes were no better than predicting none, and the gaps weren't scored.", "properties": {"barrier for holes": {"bar": "missed, with values 0.38 eV off on average against a bar of 0.34, though its error in a change is 0.17 where predicting no change has 0.49", "least_change_taken_as_resolved": "0.65 eV"}}, "failed": {"barrier for electrons": "an error in a change of 0.34 eV, against a bar of 0.17 and 0.33 for predicting no change"}}, "limits": "The atoms are at rest and the interfaces abrupt. Each layer is taken as coherent and uniform, whether or not it could be grown so. This method's gaps are mostly too small, by up to about 0.3 eV in cubic III–V compounds, 0.5 in cubic II–VI ones and 0.9 in ZnO, so it can close a narrow gap that is really open. Real interfaces between families mix and dope each other, which is left out. Against the centre of the top levels in cells of 256 atoms, in r²SCAN without spin–orbit coupling, an alloy's valence edge was mostly within 0.04 eV, but up to 0.12 too low in alloys of very unlike anions, whose highest, partly localised level lay up to 0.18 above it. The small cell also mixes the valleys, so the conduction edge can lie 0.3 eV above the cell's lowest level, and is then uncertain by about 0.1.", "definition": "A barrier is the step in energy that a carrier meets in passing from the first layer into the second, as the mean of the superlattice's two interfaces. For electrons it is the second layer's conduction edge less the first's, and for holes the first layer's valence edge less the second's.", "barriers_eV": {"HSE06": {"electrons": -0.212, "holes": -0.508}, "HSE06 with spin–orbit coupling": {"electrons": -0.212, "holes": -0.414}}, "alignment_as_calculated": "of type I, with both carriers in the second layer, though its smaller barrier is near enough to zero for the method's error to change the type", "first_layer": {"material": "ZnTe", "cell": "four atoms", "unstrained_a_by_Vegards_law_A": 6.087, "mean_strain_in_plane_percent": 0.36, "strain_along_growth_axis_percent": -0.27, "mean_tensile_stress_in_plane_GPa": 0.4, "mean_bond_lengths_A": {"Zn–Te": 2.64}, "band_gap_eV": {"HSE06": 2.219, "HSE06 with spin–orbit coupling": 1.953}, "HSE06_valleys_above_conduction_edge_eV": {"Γ": [0.0], "L": [0.4, 0.4, 0.45, 0.45], "Δ": [0.72, 0.72, 0.74], "X": [0.8, 0.8, 0.8]}, "r2SCAN_splitting_of_top_two_valence_bands_eV": 0.023, "structure_before_relaxing": {"cell_A": [[4.32, 0.0, 0.0], [0.0, 6.109, 0.0], [0.0, 0.0, 4.295]], "symbols": ["Zn", "Te", "Zn", "Te"], "positions_A": [[0.0, 0.0, 1.074], [0.0, 1.527, 3.221], [2.16, 3.054, 3.221], [2.16, 4.582, 1.074]]}, "structure_after_relaxing": {"cell_A": [[4.32, 0.0, 0.0], [0.0, 6.109, 0.0], [0.0, 0.0, 4.293]], "symbols": ["Zn", "Te", "Zn", "Te"], "positions_A": [[0.0, -0.002, 1.073], [-0.0, 1.529, 3.219], [2.16, 3.053, 3.219], [2.16, 4.583, 1.073]]}}, "second_layer": {"material": "In0.375Al0.625P0.25Sb0.75", "cell": "one special quasirandom structure of 32 atoms", "unstrained_a_by_Vegards_law_A": 6.131, "mean_strain_in_plane_percent": -0.36, "strain_along_growth_axis_percent": 0.04, "mean_tensile_stress_in_plane_GPa": -0.2, "mean_bond_lengths_A": {"Al–P": 2.432, "Al–Sb": 2.662, "In–P": 2.601, "In–Sb": 2.784}, "band_gap_eV": {"HSE06": 1.5, "HSE06 with spin–orbit coupling": 1.328}, "HSE06_valleys_above_conduction_edge_eV": {"X": [0.11, 0.15, 0.0], "Γ": [0.0], "Δ": [0.17, 0.18, 0.04], "L": [0.16, 0.16, 0.1, 0.11]}, "splitting_of_top_two_valence_bands_from_its_parents_under_this_strain_eV": 0.03, "small_cells_own_highest_level_above_the_valence_edge_eV": 0.054, "structure_before_relaxing": {"cell_A": [[8.639, 0.0, 0.0], [0.0, 12.218, 0.0], [0.0, 0.0, 8.689]], "symbols": ["In", "Sb", "Al", "Sb", "In", "Sb", "Al", "Sb", "In", "P", "Al", "Sb", "Al", "P", "In", "Sb", "In", "Sb", "Al", "Sb", "Al", "Sb", "Al", "P", "Al", "Sb", "Al", "Sb", "Al", "Sb", "In", "P"], "positions_A": [[0.0, 0.0, 1.086], [0.0, 1.527, 3.258], [2.16, 3.054, 3.258], [2.16, 4.582, 1.086], [0.0, 0.0, 5.431], [0.0, 1.527, 7.603], [2.16, 3.054, 7.603], [2.16, 4.582, 5.431], [0.0, 6.109, 1.086], [0.0, 7.636, 3.258], [2.16, 9.164, 3.258], [2.16, 10.691, 1.086], [0.0, 6.109, 5.431], [0.0, 7.636, 7.603], [2.16, 9.164, 7.603], [2.16, 10.691, 5.431], [4.32, 0.0, 1.086], [4.32, 1.527, 3.258], [6.48, 3.054, 3.258], [6.48, 4.582, 1.086], [4.32, 0.0, 5.431], [4.32, 1.527, 7.603], [6.48, 3.054, 7.603], [6.48, 4.582, 5.431], [4.32, 6.109, 1.086], [4.32, 7.636, 3.258], [6.48, 9.164, 3.258], [6.48, 10.691, 1.086], [4.32, 6.109, 5.431], [4.32, 7.636, 7.603], [6.48, 9.164, 7.603], [6.48, 10.691, 5.431]]}, "structure_after_relaxing": {"cell_A": [[8.639, 0.0, 0.0], [0.0, 12.218, 0.0], [0.0, 0.0, 8.674]], "symbols": ["In", "Sb", "Al", "Sb", "In", "Sb", "Al", "Sb", "In", "P", "Al", "Sb", "Al", "P", "In", "Sb", "In", "Sb", "Al", "Sb", "Al", "Sb", "Al", "P", "Al", "Sb", "Al", "Sb", "Al", "Sb", "In", "P"], "positions_A": [[-0.03, 0.095, 1.099], [-0.039, 1.732, 3.31], [2.189, 3.109, 3.315], [2.204, 4.578, 1.087], [-0.124, -0.086, 5.386], [-0.04, 1.69, 7.518], [2.192, 3.098, 7.513], [2.121, 4.709, 5.409], [-0.048, 6.303, 1.113], [-0.077, 7.669, 3.429], [1.983, 8.952, 3.334], [2.097, 10.52, 1.176], [-0.143, 6.21, 5.412], [-0.081, 7.517, 7.439], [2.018, 8.968, 7.522], [2.23, 10.647, 5.33], [4.342, 0.002, 1.104], [4.391, 1.615, 3.397], [6.484, 3.277, 3.447], [6.423, 4.554, 1.092], [4.507, -0.164, 5.374], [4.392, 1.559, 7.43], [6.479, 3.266, 7.389], [6.537, 4.699, 5.409], [4.343, 6.122, 1.137], [4.349, 7.622, 3.323], [6.604, 9.115, 3.434], [6.53, 10.52, 1.176], [4.482, 5.96, 5.39], [4.35, 7.452, 7.549], [6.565, 9.126, 7.428], [6.442, 10.616, 5.314]]}}, "superlattice_before_relaxing": {"cell_A": [[8.639, 0.0, 0.0], [0.0, 12.218, 0.0], [0.0, 0.0, 34.518]], "symbols": ["Zn", "Te", "Zn", "Te", "Zn", "Te", "Zn", "Te", "Zn", "Te", "Zn", "Te", "Zn", "Te", "Zn", "Te", "Zn", "Te", "Zn", "Te", "Zn", "Te", "Zn", "Te", "Zn", "Te", "Zn", "Te", "Zn", "Te", "Zn", "Te", "Zn", "Te", "Zn", "Te", "Zn", "Te", "Zn", "Te", "Zn", "Te", "Zn", "Te", "Zn", "Te", "Zn", "Te", "Zn", "Te", "Zn", "Te", "Zn", "Te", "Zn", "Te", "Zn", "Te", "Zn", "Te", "Zn", "Te", "Zn", "Te", "In", "Sb", "Al", "Sb", "In", "Sb", "Al", "Sb", "In", "P", "Al", "Sb", "Al", "P", "In", "Sb", "In", "Sb", "Al", "Sb", "Al", "Sb", "Al", "P", "Al", "Sb", "Al", "Sb", "Al", "Sb", "In", "P", "In", "Sb", "Al", "Sb", "In", "Sb", "Al", "Sb", "In", "P", "Al", "Sb", "Al", "P", "In", "Sb", "In", "Sb", "Al", "Sb", "Al", "Sb", "Al", "P", "Al", "Sb", "Al", "Sb", "Al", "Sb", "In", "P"], "positions_A": [[0.0, 12.216, 1.073], [0.0, 1.529, 3.219], [2.16, 3.053, 3.219], [2.16, 4.583, 1.073], [0.0, 12.216, 5.366], [0.0, 1.529, 7.512], [2.16, 3.053, 7.512], [2.16, 4.583, 5.366], [0.0, 12.216, 9.658], [0.0, 1.529, 11.804], [2.16, 3.053, 11.804], [2.16, 4.583, 9.658], [0.0, 12.216, 13.951], [0.0, 1.529, 16.097], [2.16, 3.053, 16.097], [2.16, 4.583, 13.951], [0.0, 6.107, 1.073], [0.0, 7.638, 3.219], [2.16, 9.162, 3.219], [2.16, 10.692, 1.073], [0.0, 6.107, 5.366], [0.0, 7.638, 7.512], [2.16, 9.162, 7.512], [2.16, 10.692, 5.366], [0.0, 6.107, 9.658], [0.0, 7.638, 11.804], [2.16, 9.162, 11.804], [2.16, 10.692, 9.658], [0.0, 6.107, 13.951], [0.0, 7.638, 16.097], [2.16, 9.162, 16.097], [2.16, 10.692, 13.951], [4.32, 12.216, 1.073], [4.32, 1.529, 3.219], [6.48, 3.053, 3.219], [6.48, 4.583, 1.073], [4.32, 12.216, 5.366], [4.32, 1.529, 7.512], [6.48, 3.053, 7.512], [6.48, 4.583, 5.366], [4.32, 12.216, 9.658], [4.32, 1.529, 11.804], [6.48, 3.053, 11.804], [6.48, 4.583, 9.658], [4.32, 12.216, 13.951], [4.32, 1.529, 16.097], [6.48, 3.053, 16.097], [6.48, 4.583, 13.951], [4.32, 6.107, 1.073], [4.32, 7.638, 3.219], [6.48, 9.162, 3.219], [6.48, 10.692, 1.073], [4.32, 6.107, 5.366], [4.32, 7.638, 7.512], [6.48, 9.162, 7.512], [6.48, 10.692, 5.366], [4.32, 6.107, 9.658], [4.32, 7.638, 11.804], [6.48, 9.162, 11.804], [6.48, 10.692, 9.658], [4.32, 6.107, 13.951], [4.32, 7.638, 16.097], [6.48, 9.162, 16.097], [6.48, 10.692, 13.951], [8.609, 0.095, 18.269], [8.601, 1.732, 20.48], [2.189, 3.109, 20.486], [2.204, 4.578, 18.257], [8.516, 12.132, 22.556], [8.599, 1.69, 24.688], [2.192, 3.098, 24.683], [2.121, 4.709, 22.579], [8.591, 6.303, 18.283], [8.562, 7.669, 20.599], [1.983, 8.952, 20.504], [2.097, 10.52, 18.346], [8.497, 6.21, 22.582], [8.558, 7.517, 24.61], [2.018, 8.968, 24.692], [2.23, 10.647, 22.5], [4.342, 0.002, 18.274], [4.391, 1.615, 20.567], [6.484, 3.277, 20.617], [6.423, 4.554, 18.262], [4.507, 12.054, 22.544], [4.392, 1.559, 24.6], [6.479, 3.266, 24.559], [6.537, 4.699, 22.579], [4.343, 6.122, 18.307], [4.349, 7.622, 20.493], [6.604, 9.115, 20.605], [6.53, 10.52, 18.346], [4.482, 5.96, 22.56], [4.35, 7.452, 24.719], [6.565, 9.126, 24.598], [6.442, 10.616, 22.484], [8.609, 0.095, 26.943], [8.601, 1.732, 29.154], [2.189, 3.109, 29.16], [2.204, 4.578, 26.931], [8.516, 12.132, 31.23], [8.599, 1.69, 33.362], [2.192, 3.098, 33.357], [2.121, 4.709, 31.253], [8.591, 6.303, 26.957], [8.562, 7.669, 29.273], [1.983, 8.952, 29.178], [2.097, 10.52, 27.02], [8.497, 6.21, 31.256], [8.558, 7.517, 33.284], [2.018, 8.968, 33.366], [2.23, 10.647, 31.174], [4.342, 0.002, 26.948], [4.391, 1.615, 29.241], [6.484, 3.277, 29.291], [6.423, 4.554, 26.936], [4.507, 12.054, 31.218], [4.392, 1.559, 33.274], [6.479, 3.266, 33.233], [6.537, 4.699, 31.253], [4.343, 6.122, 26.981], [4.349, 7.622, 29.167], [6.604, 9.115, 29.278], [6.53, 10.52, 27.02], [4.482, 5.96, 31.234], [4.35, 7.452, 33.393], [6.565, 9.126, 33.272], [6.442, 10.616, 31.158]]}, "superlattice_after_relaxing": {"cell_A": [[8.639, 0.0, 0.0], [0.0, 12.218, 0.0], [0.0, 0.0, 34.518]], "symbols": ["Zn", "Te", "Zn", "Te", "Zn", "Te", "Zn", "Te", "Zn", "Te", "Zn", "Te", "Zn", "Te", "Zn", "Te", "Zn", "Te", "Zn", "Te", "Zn", "Te", "Zn", "Te", "Zn", "Te", "Zn", "Te", "Zn", "Te", "Zn", "Te", "Zn", "Te", "Zn", "Te", "Zn", "Te", "Zn", "Te", "Zn", "Te", "Zn", "Te", "Zn", "Te", "Zn", "Te", "Zn", "Te", "Zn", "Te", "Zn", "Te", "Zn", "Te", "Zn", "Te", "Zn", "Te", "Zn", "Te", "Zn", "Te", "In", "Sb", "Al", "Sb", "In", "Sb", "Al", "Sb", "In", "P", "Al", "Sb", "Al", "P", "In", "Sb", "In", "Sb", "Al", "Sb", "Al", "Sb", "Al", "P", "Al", "Sb", "Al", "Sb", "Al", "Sb", "In", "P", "In", "Sb", "Al", "Sb", "In", "Sb", "Al", "Sb", "In", "P", "Al", "Sb", "Al", "P", "In", "Sb", "In", "Sb", "Al", "Sb", "Al", "Sb", "Al", "P", "Al", "Sb", "Al", "Sb", "Al", "Sb", "In", "P"], "positions_A": [[-0.013, 12.278, 1.076], [0.009, 1.5, 3.27], [2.152, 3.026, 3.19], [2.13, 4.565, 1.022], [0.001, 12.165, 5.383], [-0.002, 1.51, 7.495], [2.16, 3.03, 7.472], [2.163, 4.569, 5.325], [-0.004, 12.186, 9.628], [-0.004, 1.5, 11.759], [2.157, 3.017, 11.763], [2.158, 4.561, 9.622], [-0.006, 12.167, 13.887], [0.006, 1.591, 15.948], [2.16, 3.132, 16.141], [2.16, 4.548, 13.904], [-0.027, 6.202, 0.766], [0.011, 7.586, 3.071], [2.154, 9.139, 3.188], [2.148, 10.713, 1.071], [0.004, 6.09, 5.266], [-0.001, 7.601, 7.447], [2.159, 9.123, 7.493], [2.162, 10.652, 5.347], [-0.002, 6.087, 9.62], [-0.004, 7.61, 11.783], [2.158, 9.133, 11.772], [2.158, 10.667, 9.627], [-0.006, 6.045, 13.924], [0.008, 7.617, 16.054], [2.152, 9.167, 16.086], [2.163, 10.667, 13.917], [4.344, 12.273, 0.966], [4.313, 1.501, 3.184], [6.489, 2.992, 3.178], [6.509, 4.557, 1.01], [4.321, 12.181, 5.329], [4.322, 1.506, 7.471], [6.48, 3.036, 7.459], [6.48, 4.568, 5.3], [4.321, 12.189, 9.621], [4.321, 1.504, 11.765], [6.48, 3.025, 11.771], [6.481, 4.559, 9.62], [4.317, 12.193, 13.913], [4.309, 1.544, 16.047], [6.476, 3.097, 16.168], [6.472, 4.54, 13.933], [4.339, 6.052, 1.09], [4.312, 7.605, 3.213], [6.488, 9.099, 3.188], [6.5, 10.707, 1.087], [4.321, 6.086, 5.358], [4.322, 7.61, 7.502], [6.482, 9.127, 7.488], [6.48, 10.649, 5.33], [4.322, 6.078, 9.641], [4.321, 7.617, 11.782], [6.48, 9.14, 11.782], [6.479, 10.665, 9.628], [4.318, 6.047, 13.898], [4.31, 7.6, 16.04], [6.485, 9.128, 16.101], [6.469, 10.661, 13.942], [8.62, 0.012, 18.283], [8.589, 1.779, 20.415], [2.199, 3.142, 20.511], [2.233, 4.603, 18.294], [8.515, 12.199, 22.531], [8.599, 1.717, 24.704], [2.19, 3.126, 24.723], [2.114, 4.729, 22.616], [8.618, 6.231, 18.599], [8.562, 7.741, 20.738], [1.995, 8.995, 20.528], [2.12, 10.48, 18.308], [8.498, 6.247, 22.672], [8.562, 7.556, 24.679], [2.017, 9.014, 24.714], [2.226, 10.695, 22.519], [4.334, -0.06, 18.422], [4.399, 1.655, 20.623], [6.469, 3.341, 20.663], [6.399, 4.589, 18.32], [4.506, 12.09, 22.591], [4.39, 1.594, 24.644], [6.477, 3.293, 24.605], [6.54, 4.731, 22.639], [4.332, 6.186, 18.304], [4.355, 7.658, 20.51], [6.594, 9.18, 20.642], [6.513, 10.468, 18.316], [4.479, 5.984, 22.577], [4.346, 7.488, 24.731], [6.565, 9.162, 24.63], [6.445, 10.666, 22.525], [8.611, 0.129, 26.974], [8.602, 1.756, 29.201], [2.191, 3.135, 29.194], [2.208, 4.603, 26.968], [8.515, 12.191, 31.316], [8.583, 1.635, 33.54], [2.177, 3.025, 33.331], [2.12, 4.724, 31.295], [8.594, 6.324, 27.0], [8.565, 7.699, 29.291], [1.986, 8.983, 29.2], [2.099, 10.555, 27.048], [8.5, 6.24, 31.258], [8.553, 7.5, 33.302], [2.026, 8.931, 33.327], [2.222, 10.684, 31.196], [4.342, 0.035, 26.988], [4.389, 1.634, 29.284], [6.479, 3.299, 29.314], [6.42, 4.584, 26.97], [4.508, 12.086, 31.274], [4.403, 1.55, 33.356], [6.491, 3.226, 33.194], [6.539, 4.721, 31.27], [4.341, 6.155, 26.997], [4.348, 7.643, 29.19], [6.604, 9.144, 29.3], [6.53, 10.554, 27.051], [4.482, 5.994, 31.272], [4.362, 7.45, 33.46], [6.56, 9.114, 33.238], [6.45, 10.651, 31.175]]}, "run_times": ["r²SCAN+rVV10 relaxation of a strained layer in VASP, 2 runs (4 to 32 atoms): 107 to 2,351 s each on 16 vCPUs (AMD EPYC, Intel Xeon).", "r²SCAN and HSE06 levels of a strained layer in VASP, 2 runs (4 to 32 atoms): 111 to 944 s each on 16 vCPUs (AMD EPYC).", "r²SCAN levels of a strained layer, without and with spin–orbit coupling, in VASP, 2 runs (4 to 32 atoms): 85 to 593 s each on 16 vCPUs (Intel Xeon).", "r²SCAN relaxation of the superlattice in VASP (128 atoms): 5,098 s on 60 vCPUs (AMD EPYC)."]}